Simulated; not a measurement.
{"formula": "Nb2MoRh", "space_group": "P4/mmm", "property": "relaxed structure and formation energy", "method": {"name": "r²SCAN", "program": "dft", "known_error": "On alloys and other crystals with few anions or none in our tests, it missed measured formation enthalpies by 0.05 eV per atom and volumes by 1.5% on average. Its competing phases and elements may have used any of our builds. Put on one zero, their energies agreed within 0.13 meV per atom in nine of ten, but about one magnetic run in fifty ended in another state."}, "notes": ["A learned potential took the relaxation's first steps, and DFT finished it. No distortion of lower symmetry was looked for, except any that an order of spins or orbitals brings, so the crystal may be unstable against one.", "The hull is built from a list of measured and predicted phases of these elements, in the same method. Most of those were relaxed by a learned potential and then loosely by DFT, which in a few left the potential's cell as it was.", "In our tests the cohesive energies of 22 transition metals missed by 0.4 eV per atom on average, and a compound carries its elements' errors in proportion.", "The states at the Fermi level are averaged over about 0.1 eV.", "The formation energy is relative to bcc Nb, bcc Mo and fcc Rh.", "Our list of phases has no other structure of this formula, so none was compared."], "structure": {"cell": {"a": 4.473, "c": 3.256}, "sites": [["Nb", "2e", 0, 0.5, 0.5], ["Mo", "1a", 0, 0, 0], ["Rh", "1c", 0.5, 0.5, 0]], "relaxed_in": "r²SCAN", "before_relaxation": {"source": "a calculated one from the Alexandria database", "space_group": "P4/mmm", "cell": {"a": 4.513, "c": 3.263}, "sites": [["Nb", "2e", 0, 0.5, 0.5], ["Mo", "1a", 0, 0, 0], ["Rh", "1c", 0.5, 0.5, 0]]}}, "values": {"formation_energy_eV_per_atom": -0.258, "energy_above_hull_meV_per_atom": 44, "cohesive_energy_eV_per_atom": 6.24, "band_gap_eV": 0.0, "states_at_fermi_level_per_eV_per_atom": 0.79, "unenhanced_sommerfeld_coefficient_mJ_per_K2_per_mol_of_atoms": 1.86, "density_g_per_cm3": 9.8, "volume_Å3_per_atom": 16.29, "magnetic_order": "none", "dimensions_of_bonding": 3, "is_polar": false, "nearest_neighbours_Å": {"Nb–Mo": 2.77, "Nb–Rh": 2.77}, "neighbours": {"Nb": "4 Mo at 2.77 Å, 4 Rh at 2.77 Å and 6 Nb (4 at 3.16 and 2 at 3.26 Å)", "Mo": "8 Nb at 2.77 Å, 4 Rh at 3.16 Å and 2 Mo at 3.26 Å", "Rh": "8 Nb at 2.77 Å, 4 Mo at 3.16 Å and 2 Rh at 3.26 Å"}, "lowest_mixture_of_other_formulas": [{"formula": "Nb6Mo5Rh", "space_group": "Immm", "share_of_atoms": 0.6, "formation_energy_eV_per_atom": -0.202, "structure_is_from": "Alexandria"}, {"formula": "Nb2Rh", "space_group": "P4_2/mnm", "share_of_atoms": 0.24, "formation_energy_eV_per_atom": -0.365, "structure_is_from": "Alexandria"}, {"formula": "NbRh3", "space_group": "P6_3/mmc", "share_of_atoms": 0.16, "formation_energy_eV_per_atom": -0.582, "structure_is_from": "the Materials Project"}], "energy_above_that_mixture_meV_per_atom": 44}, "notes_on_the_results": {"notes": ["No lower state came from starting with parallel or opposed spins."]}, "run_times": {"relaxation_and_ground_state": ["The learned potential PET-MAD, first guess at the structure, which DFT may not use (4 atoms): 13 s on 4 vCPUs (Intel Xeon).", "r²SCAN single point, 10 runs: from 6 s (4 atoms, 448 k-points, light settings) to 25 s (8 atoms, 256 k-points, spin-polarised, light settings) on 4 vCPUs (Intel Xeon), summing to 2.1 min.", "r²SCAN relaxation (4 atoms, 588 k-points, 5 steps): 14 s on 4 vCPUs (Intel Xeon).", "r²SCAN relaxation (4 atoms, 3,146 k-points, 5 steps): 6 s on 16 vCPUs (AMD EPYC).", "r²SCAN single point with band energies (4 atoms, 686 k-points, bands at 312 k-points): 16 s on 4 vCPUs (Intel Xeon).", "Together these used 13 vCPU-minutes."]}}